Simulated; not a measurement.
{"formula": "LaLuO3", "space_group": "Pnma", "property": "barrier to an ion's migration", "of": {"ion": "O", "charge": -2, "mechanism": "vacancy", "path": "the easiest"}, "method": {"name": "r²SCAN in a supercell, on paths from nudged elastic bands in the learned potential PET-MAD", "program": "The DFT code, with UPET 0.3.1 and ASE 3.30 for the paths", "known_error": "For doubly charged ions in crystals without moments we have compared only four barriers with measurements, which plain r²SCAN missed by 0.1 to 0.3 eV, three of them too low."}, "notes": ["The barrier is the least energy, above the lowest form of one isolated vacancy, at which the hops that were found join into an endless path. The energy to make the vacancy, its binding to other defects, and zero-point motion are left out.", "The supercell has 80 atoms and repeats every 11.6 Å, with the crystal's lattice held. The vacancy is made by removing O²⁻, against a uniform background charge, so no polaron goes with it.", "The potential's own values come from structures that the learned potential PET-MAD relaxed and DFT didn't. The potential was trained on r²SCAN, and has no notion of charge.", "Within one search, any second potential only recalculates the energies, with no atom moved, and its figures aren't given here.", "An element's sites are numbered in the order in which the structure lists them.", "Fixed settings of the search for hops, unless a run says otherwise: BFGS relaxes the defect's forms to 0.015 eV/Å or for 150 steps, whichever comes first. A band starts with 5 to 9 images between its ends, and has springs of 1 eV/Å² and the improved tangent. FIRE moves it to 0.3 eV/Å or for 25 steps, and then, with its top image climbing and looser limits for the others, to 0.04 eV/Å or for 80 steps. A band that passes a resting place is split there. A top image that hasn't settled is then moved on its own, by BFGS. A hop is given up if its ends relax to other places, if over 0.12 eV/Å is left on its top image, or if an atom jumps over 2.2 Å between images. In a larger cell BFGS relaxes each form and saddle to 0.01 eV/Å or for 110 steps, with a saddle kept from moving along its band. Any band still running 120 minutes into the search is stopped, and so is any relaxation at 180 minutes.", "Fixed settings of DFT's correction of a hop: it takes up to 10 quasi-Newton steps, which start from the potential's force constants and move no atom over 0.2 Å. They end once the next is predicted to change the energy by under 0.02 eV, or 0.06 after the last that is allowed, and that change is added. A saddle whose first forces reach 0.15 eV/Å (rms) is also tested by a step off it, if any step is left.", "The remaining notes are on the crystal's structure and ground state.", "The gap in r²SCAN is typically 20 to 30% too narrow, by our tests."], "caution": "Some of these results are doubtful; see the notes after them.", "values": {"barrier_eV": 0.52, "path_crosses_the_crystal": "in the bc plane", "hops_calculated_in_DFT": [{"between": "O1 and O2", "length_Å": 3.07, "saddle_above_the_lowest_form_eV": 0.52}, {"between": "O1 and O2", "length_Å": 3.05, "saddle_above_the_lowest_form_eV": 0.52}, {"between": "O2 and O2", "length_Å": 3.16, "saddle_above_the_lowest_form_eV": 0.57}, {"between": "O2 and O2", "length_Å": 3.07, "direction": "in the ac plane", "saddle_above_the_lowest_form_eV": 0.57}], "energy_above_the_lowest_form_eV": {"O1": 0.0, "O2": 0.05}, "neighbours_of_the_moving_ion": {"at_the_limiting_saddle": "1 Lu at 2.11 Å and 2 La at 2.33 to 2.41 Å", "nearest_other_atom_there": "O at 2.80 Å", "nearest_Lu_there_had_they_not_moved": "1.99 Å", "nearest_Lu_when_it_is_on_its_lattice_site": "2 at 2.21 Å"}, "by_the_learned_potential_alone": {"barrier_without_size_correction_eV": null, "energies_along_the_limiting_hop_without_size_correction_eV": [0.07, 0.37, 0.84, 0.67, 0.51, 0.19, 0.0], "limiting_hop_bows_by_Å": 0.5}}, "structure": {"cell": {"a": 6.009, "b": 8.373, "c": 5.818}, "sites": [["La", "4c", 0.0491, 0.25, 0.4856], ["Lu", "4a", 0, 0, 0], ["O", "4c", 0.4498, 0.25, 0.62], ["O", "8d", 0.1963, 0.5637, 0.6947]], "relaxed_in": "r²SCAN", "starting_structure": "a calculated one from the Materials Project"}, "ground_state": {"method": "r²SCAN", "program": "dft", "energy_above_hull_meV_per_atom": 0, "magnetic_order": "none"}, "notes_on_the_results": {"notes": ["As the potential relaxes it in this supercell, without DFT, the vacancy is lowest at O2. It is 0.06 eV higher at O1.", "The barrier isn't corrected for the strain between the defect and its periodic copies, which is often worth 0.1 eV. The potential's correction, from a cell of 320 atoms (16.7 Å), wasn't applied, since the potential is too far from r²SCAN here. By a sum over point charges, the charge's interaction with its copies makes the barrier too high by about 0.5 eV divided by the static permittivity, which wasn't calculated.", "On the potential's vacancy and saddle, r²SCAN found forces of 0.53 eV/Å (rms). Relaxing them in r²SCAN moved atoms by up to 0.24 Å. That took 3 steps for the vacancy and 1 step for the saddle.", "Joining hops into one network in all three directions takes 0.57 eV, by a calculation that rests partly on structures which only the potential relaxed.", "The potential's own barrier has no value, since the top of a hop that may decide the barrier changes from 0.84 to 0.59 eV between supercells of 80 and 320 atoms. Taken as they stand, its energies give 0.84 eV in this supercell.", "The search follows a limited number of forms and hops, and can miss a lower path. Of 14 candidate hops, 9 were followed to a saddle."]}, "run_times": {"this_property": ["The learned potential PET-MAD, relaxations and nudged elastic bands for a vacancy's hops (79 atoms, at least 9 paths, minima and saddles relaxed again with 319 atoms): 7.2 min on 16 vCPUs (Intel Xeon).", "The learned potential PET-MAD, finite-difference Hessian to precondition DFT's steps, 6 runs (79 atoms): 76 to 87 s each on 4 vCPUs (AMD EPYC), summing to 8.3 min.", "r²SCAN single point, 16 runs (79 atoms, 1 k-point, charged cell): 21 to 73 s each on 4 vCPUs, summing to 14 min.", "Together these used 3.4 vCPU-hours."]}}